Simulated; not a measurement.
{"fragment": "CHC(C)O", "formula": "C3HO", "face": "Rh(211)", "about": "Part of a network of reactions for the thermal atomic layer deposition of Rh on itself. The slab was cut from the crystal at rev-vdW-DF2's lattice (a = 3.811 Å), and is 8.4 Å thick, with its lowest 50% of atoms held. It has (111) terraces three atoms wide, between (100) steps. In rev-vdW-DF2's tests of this slab with Cl, CO and an adatom, a finer k-mesh than the energies' moved an energy of adsorption by up to 0.02 eV (1.3%), a wider cell (where the site was the same) by 0.006 eV (0.4%), and more held layers by 0.03 eV (1.7%), where the percentages are of those energies' mean size. The clean slab has no moment in rev-vdW-DF2, but r²SCAN+rVV10 has a magnetic state that is 2 meV an atom lower, which isn't used.", "method": "Plane-wave PAW DFT. rev-vdW-DF2 made the structures and vibrations, from starts that learned potentials proposed, and r²SCAN+rVV10, optB88-vdW and RPBE are single points on those structures. optB88-vdW is close kin to rev-vdW-DF2, so their agreement shows little, and RPBE has no dispersion, so it binds large fragments too weakly. A star marks what is adsorbed. Each fragment is alone in its cell on a clean face, where a film that grows is crowded and rough. Energies are electronic, with no zero-point energy unless they say so. The slab is Rh72, with its lowest 36 atoms held, in a cell of 1.07 nm² by 25 Å, with a dipole correction. Its k-mesh is 2×2 shifted for structures and 3×3 for energies, which are extrapolated from a Gaussian smearing of 0.2 eV. Each energy had a search for lower electronic states. rev-vdW-DF2's also tested for a magnet, and the other methods have spin only where it found one. Free molecules and solids were relaxed in rev-vdW-DF2 too, in cells and meshes of their own, and each method has one cutoff for them and the slab. Atoms count as bonded within 1.22 times the sum of their covalent radii plus 0.1 Å, and hollows of different stacking aren't told apart. Wavenumbers are with the slab held still, so by the reduced mass the stretch of a bond to one of its atoms is too low, by up to about half where that atom is much the lighter.", "search": "The learned potential PET-MAD relaxed 112 starts, which were made by docking it at random sites. It then tried 64 changes to the lowest. Another learned potential relaxed 144 more starts. DFT relaxed 3 of the proposed structures.", "known_errors": ["Against 9 binding energies of H, O and small molecules on Ru, Rh and Ir, derived from measurements, the mean absolute error was 0.33 eV (29% of the mean size) in rev-vdW-DF2, 0.49 (43%) in r²SCAN+rVV10, 0.33 (29%) in optB88-vdW and 0.29 (25%) in RPBE. In rev-vdW-DF2, all of them were too strong. RPBE's error is mostly that of NH₃ and two alkanes, which it binds too weakly or not at all. In rev-vdW-DF2, 7 differences between them of over 0.2 eV (0.61 on average) were 25% off, and 100% had the right sign. So rev-vdW-DF2 missed our pass mark (0.2 eV and 25%, with differences under 50% off and 85% right in sign). Trends between faces are barely tested. No measured case had a halogen, a precursor or a large ligand, or was on Mo or a compound.", "A random 75 early fragments were searched again, about three times as hard and from another seed. In rev-vdW-DF2 that found a state over 0.1 eV lower (3% of a mean formation energy) in 6 of them, by at most 0.8 eV. The larger ones among them had had about 50 to 65 starts on PET-MAD, where later ones have 112."], "first_starts_that_became_something_else_on_PET-MAD": {"CCHCO*": 6, "cyclo[C(O)CCH]*": 3, "CHCCO*": 2, "CHCO* + C*": 2}, "formation_energy_eV": {"reaction": "3 CH4(g) + H2O(g) → CHC(C)O* + 6.5 H2(g)", "rev-vdW-DF2": 3.45, "r²SCAN+rVV10": 3.77, "optB88-vdW": 3.48, "RPBE": 4.61, "range": "1.16 eV, 30% of their mean size (0.32 eV without RPBE)", "signs": "agree"}, "in_rev-vdW-DF2": {"bonded": "C to 3 Rh; C to 2 Rh", "bonds_to_the_slab_Å": {"C1–Rh(s)": [1.94, 2.0, 2.0], "C3–Rh(s)": [2.03, 2.03]}, "own_bonds_Å": {"C1–C2": 1.49, "C2–C3": 1.48, "C3–H4": 1.1, "C2–O5": 1.22}, "bader_charge_e": -0.62, "bader_charges_e": {"C1": -0.34, "C2": 0.98, "C3": -0.28, "H4": 0.07, "O5": -1.06}, "work_function_eV": {"clean": 5.15, "with_it": 5.62}, "d_band_centre_of_the_bonded_atoms_when_clean_eV": -1.76, "largest_move_of_a_slab_atom_Å": 0.11, "wavenumbers_cm-1": "56 190 299 332 386 396 608 634 640 754 919 1039 1111 1593 2945", "poses_and_their_eV_above_it_on_the_structures_mesh": [["C to 3 Rh; C to 2 Rh", 0.0], ["C to 3 Rh; C to 2 Rh (×2); O to 1 Rh", 0.26], ["C to 4 Rh; C to 2 Rh (×2); O to 1 Rh", 0.44]], "structure_Å": "C1 0.00 0.00 0.11; C2 -0.37 -0.46 1.48; C3 -1.31 -1.61 1.44; H4 -1.62 -1.99 2.43; O5 0.05 0.06 2.51; Rh(s) -1.35 0.50 -1.28; Rh(s) 0.76 -1.22 -1.28; Rh(s) 1.13 1.39 -0.63; Rh(s) -2.79 -1.30 0.08; Rh(s) -0.72 -2.99 0.08"}, "run_times": ["a search for a fragment's poses with the learned potential PET-MAD (77 atoms): 440 s on 16 vCPUs (AMD EPYC).", "relaxations with a learned potential, and not DFT (77 atoms): 16 s on one shared H100.", "rev-vdW-DF2 relaxation of a slab, 4 runs (72 to 77 atoms): 34 to 114 s each on 16 vCPUs (AMD EPYC).", "rev-vdW-DF2 single point on a slab, with a search for lower electronic states, 3 runs (72 to 77 atoms): 25 to 1,161 s each on 16 vCPUs (AMD EPYC, Intel Xeon).", "r²SCAN+rVV10 single point on a slab, with a search for lower electronic states, 2 runs (72 to 77 atoms): 122 to 270 s each on 16 vCPUs (AMD EPYC).", "optB88-vdW single point on a slab, with a search for lower electronic states, 2 runs (72 to 77 atoms): 38 to 72 s each on 16 vCPUs (AMD EPYC).", "RPBE single point on a slab, with a search for lower electronic states, 2 runs (72 to 77 atoms): 29 to 43 s each on 16 vCPUs (AMD EPYC).", "rev-vdW-DF2 force constants of an adsorbate by finite differences in the DFT code (77 atoms): 1,056 s on 16 vCPUs (Intel Xeon)."]}